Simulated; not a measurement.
{"material": "amorphous Ge₄₆In₁₆Se₃₈", "family": "infrared chalcogenide glasses", "design": {"base": "Ge", "second": "In", "second_percent": 16, "third": "Se", "third_percent": 38, "fourth": null, "fourth_percent": 0}, "nominal_atomic_percent": {"Ge": 46.0, "In": 16.0, "Se": 38.0}, "method": "One cell of this glass, which learned potentials quenched from the melt and DFT then relaxed. One cell's values scatter about the glass's. The melts were cooled under a load, which was chosen to bring six trial glasses near their measured densities. So fast a quench leaves more disorder than a real glass has, and the composition may really crystallise or unmix. VASP then calculated the cells in r²SCAN+rVV10 at one k-point, without spin. A cell counts as relaxed if no force is over 0.15 eV/Å. A learned potential proposes how the ions follow a strain or a field, and directions in which it slides are pinned. That can leave one cell's modulus a fifth too high. The moduli are Voigt's averages, an upper bound. Neighbours are counted within 0.4 Å of the sum of their covalent radii but not across four-membered rings, and their means are over the atoms. The mean bond length averages each kind of bond's median. The formation energy is from the elements' crystals and molecules, whose runs had their own cutoff and k-meshes, with no correction. The electrons' responses are plain r²SCAN's. The spectrum is of independent electrons on a finer mesh, with the empty bands raised by HSE06's shift. Tauc's line is fitted where α is 100,000 to 400,000 per cm. The index is at 1550 nm, from that spectrum alone. The index leaves out the defects' absorption, below the Tauc gap or under 0.25 eV in r²SCAN. A nearly gapless cell's index can be a fifth from the others'.", "check_against_measurements": {"summary": "Against measurements on chalcogenide films and glasses, this method's mean error, and its root-mean-square error in a change, were: density 3% low and 4% (32 cases, and 1 with no value); Young's modulus 14% low and 20% (32 cases); index 7% high and 11% (18 cases); dielectric constant κ 4% high and 24% (8 cases, and 2 with no value); Tauc gap 22% low and 29% (27 cases). Over amorphous materials of all sorts, they were 1% high and 2% for 50 bond lengths, and 1% high and 13% for 53 coordination numbers. Between like materials the Tauc gap did no better than predicting no change. There were too few cases to judge dielectric constant κ. No formation energy or thermal conductivity was compared.", "properties": {"density": {"bar": "met", "least_change_taken_as_resolved": "10%"}, "Young's modulus": {"bar": "missed, with an error in a change of 20%, against a bar of 13% and 44% for predicting no change", "least_change_taken_as_resolved": "22%"}, "refractive index": {"bar": "missed, with an error in a change of 11%, against a bar of 3.5% and 22% for predicting no change", "least_change_taken_as_resolved": "13%"}, "mean bond length": {"bar": "missed, with an error in a change of 2.7% among films, against a bar of 2% and 22% for predicting no change", "least_change_taken_as_resolved": "4%"}, "mean coordination number": {"bar": "missed, with an error in a change of 13% (15% among films), against a bar of 10% and 69% for predicting no change", "least_change_taken_as_resolved": "17%"}}, "failed": {"Tauc gap, between like materials": "an error in a change of 29%, against a bar of 9% and 24% for predicting no change"}}, "atoms_in_the_cell": {"Ge": 46, "In": 16, "Se": 38}, "density_g_per_cm3": 5.285, "youngs_modulus_gpa": 45.194, "mean_coordination": 3.44, "mean_bond_length_angstrom": 2.572, "formation_energy_ev_per_atom": -0.171, "bulk_modulus_gpa": 36.886, "shear_modulus_gpa": 17.439, "failures": [], "structure_from_the_learned_potential": {"cubic_cell_side_angstrom": 13.795, "positions_angstrom": {"Ge": [[11.483, 5.188, 4.942], [4.75, 10.146, 5.786], [10.568, 1.431, 4.736], [8.383, 2.7, 10.899], [13.175, 4.057, 6.504], [5.382, 1.204, 0.632], [9.509, 3.68, 4.801], [2.673, 2.734, 9.646], [6.681, 1.489, 9.534], [5.834, 5.325, 2.98], [10.137, 5.912, 1.651], [7.719, 10.347, 12.879], [0.222, 11.854, 2.119], [1.026, 1.516, 3.534], [10.312, 8.202, 10.298], [13.736, 11.685, 6.091], [7.619, 10.613, 1.567], [12.146, 10.375, 2.924], [7.109, 1.889, 7.038], [4.068, 13.058, 11.462], [4.969, 6.746, 13.098], [6.348, 12.172, 11.794], [13.048, 1.837, 5.282], [5.106, 3.029, 12.843], [10.351, 7.902, 0.203], [8.635, 8.116, 12.135], [0.237, 6.308, 9.426], [10.018, 9.986, 1.495], [2.379, 12.851, 13.259], [12.404, 7.154, 11.101], [0.324, 0.431, 12.815], [8.884, 3.924, 0.856], [4.53, 1.673, 10.828], [7.381, 4.001, 12.719], [8.948, 0.321, 6.279], [3.517, 4.702, 13.65], [6.977, 6.225, 11.755], [7.727, 3.651, 2.977], [6.708, 8.669, 5.031], [6.718, 7.455, 8.076], [0.944, 2.613, 11.373], [2.775, 3.256, 4.111], [6.098, 9.035, 2.613], [13.115, 4.072, 10.163], [10.962, 7.642, 5.021], [3.484, 4.864, 2.307]], "In": [[11.341, 0.627, 9.627], [13.515, 9.886, 8.161], [1.825, 12.836, 4.412], [9.456, 4.496, 9.315], [2.947, 7.109, 5.04], [3.912, 4.413, 7.83], [2.09, 0.585, 8.295], [3.651, 9.455, 1.763], [12.411, 10.869, 11.92], [7.903, 13.004, 2.737], [5.256, 11.727, 7.885], [9.442, 9.842, 6.491], [3.323, 8.747, 10.095], [13.734, 2.264, 1.139], [10.927, 2.287, 0.571], [4.851, 2.341, 5.615]], "Se": [[3.116, 12.072, 9.52], [10.027, 1.212, 11.818], [6.342, 1.54, 2.933], [1.159, 4.286, 13.195], [5.582, 6.404, 5.154], [12.838, 8.217, 3.553], [13.476, 0.154, 7.122], [1.647, 10.645, 0.465], [2.8, 9.027, 6.714], [9.106, 7.184, 3.426], [2.354, 7.063, 2.492], [1.83, 4.826, 5.712], [6.58, 6.971, 1.293], [7.191, 0.059, 13.357], [11.477, 4.989, 11.719], [10.299, 0.385, 2.581], [11.658, 3.041, 8.509], [13.389, 7.349, 7.404], [4.175, 8.93, 12.774], [11.573, 11.592, 4.958], [7.169, 12.856, 9.571], [7.743, 12.306, 5.297], [3.378, 0.135, 1.37], [11.084, 10.331, 9.547], [9.451, 7.022, 8.404], [0.839, 9.632, 10.522], [3.976, 11.365, 3.815], [5.887, 9.329, 9.525], [12.086, 4.803, 2.604], [6.177, 5.524, 9.579], [10.086, 12.902, 7.964], [9.918, 11.407, 13.183], [3.742, 0.032, 6.323], [8.201, 4.035, 6.837], [2.618, 6.201, 9.793], [12.617, 12.668, 0.305], [12.634, 8.334, 13.191], [13.447, 13.2, 10.644]]}}, "structure_relaxed_by_dft": {"cubic_cell_side_angstrom": 13.698, "positions_angstrom": {"Ge": [[11.422, 5.113, 4.902], [4.692, 10.05, 5.748], [10.428, 1.403, 4.663], [8.26, 2.634, 10.828], [13.054, 3.967, 6.479], [5.275, 1.325, 0.624], [9.401, 3.667, 4.755], [2.53, 2.794, 9.632], [6.506, 1.536, 9.46], [5.732, 5.282, 2.884], [10.114, 5.83, 1.682], [7.688, 10.196, 12.754], [0.293, 11.656, 2.106], [0.934, 1.481, 3.505], [10.433, 8.131, 10.158], [13.642, 11.589, 6.064], [7.597, 10.463, 1.578], [12.106, 10.234, 2.941], [6.955, 1.941, 6.952], [4.059, 12.959, 11.412], [5.111, 6.848, 13.159], [6.342, 12.098, 11.752], [12.884, 1.76, 5.279], [4.958, 3.2, 12.786], [10.289, 7.764, 0.182], [8.718, 8.018, 11.941], [0.273, 6.01, 9.325], [9.993, 9.826, 1.527], [2.371, 12.754, 13.183], [12.706, 7.439, 10.937], [0.302, 0.423, 12.767], [8.817, 3.847, 0.887], [4.402, 1.726, 10.816], [7.336, 3.971, 12.65], [8.795, 0.372, 6.215], [3.252, 5.014, 13.137], [7.008, 6.217, 11.716], [7.614, 3.628, 2.985], [6.687, 8.533, 5.137], [7.024, 7.413, 7.909], [0.751, 2.549, 11.365], [2.691, 3.307, 3.876], [6.124, 8.897, 2.715], [12.775, 3.989, 10.233], [11.052, 7.591, 5.128], [3.44, 4.859, 1.951]], "In": [[11.32, 0.668, 9.504], [13.266, 9.792, 8.105], [1.803, 12.747, 4.349], [9.337, 4.542, 9.432], [2.795, 7.121, 4.894], [3.797, 4.438, 7.751], [2.085, 0.51, 8.379], [3.776, 9.334, 1.648], [12.224, 10.785, 11.855], [7.733, 12.881, 2.692], [5.333, 11.473, 7.916], [9.392, 9.892, 6.502], [3.52, 8.781, 9.854], [13.487, 2.22, 1.169], [10.764, 2.096, 0.49], [4.662, 2.365, 5.532]], "Se": [[3.102, 11.848, 9.514], [9.89, 1.097, 11.684], [6.213, 1.539, 2.952], [0.746, 4.124, 13.206], [5.394, 6.312, 5.065], [12.968, 8.176, 3.665], [13.337, 0.133, 7.129], [1.697, 10.533, 0.388], [2.757, 8.962, 6.682], [9.23, 7.256, 3.466], [2.326, 7.032, 2.323], [1.742, 4.798, 5.554], [6.804, 6.932, 1.39], [7.108, 0.119, 13.333], [11.142, 5.079, 11.586], [10.15, 0.257, 2.551], [11.433, 3.072, 8.378], [13.337, 7.235, 7.337], [4.608, 9.135, 12.726], [11.458, 11.518, 4.919], [7.122, 12.84, 9.51], [7.573, 12.234, 5.29], [3.361, 0.134, 1.412], [10.799, 10.322, 9.344], [9.619, 6.917, 8.253], [0.57, 9.475, 10.552], [3.952, 11.282, 3.755], [6.622, 9.359, 9.307], [12.122, 4.789, 2.581], [6.293, 5.521, 9.517], [9.955, 12.874, 7.889], [9.863, 11.324, 13.137], [3.662, 0.005, 6.287], [8.144, 4.055, 6.797], [2.617, 5.987, 9.787], [12.507, 12.512, 0.416], [12.583, 8.201, 13.251], [13.291, 13.022, 10.62]]}}, "run_times": ["melt and quench on a learned NEP in LAMMPS, and an anneal on PET-MAD-S 1.6, 6 runs (100 atoms): 1,001 to 1,345 s each on 4 vCPUs (AMD EPYC).", "r²SCAN+rVV10 relaxation in VASP, 6 runs (100 atoms): 680 to 1,356 s each on 16 vCPUs (AMD EPYC, Intel Xeon).", "r²SCAN response to a field in VASP, 3 runs (100 atoms): 1,535 to 3,421 s each on 16 vCPUs (AMD EPYC, Intel Xeon).", "r²SCAN+rVV10 force constants in VASP, 3 runs (100 atoms): 420 to 1,033 s each on 16 vCPUs (AMD EPYC, Intel Xeon).", "r²SCAN+rVV10 elastic constants in VASP, 6 runs (100 atoms): 622 to 1,126 s each on 16 vCPUs (AMD EPYC, Intel Xeon).", "HSE06 levels in VASP, 4 runs (100 atoms): 167 to 366 s each on 16 vCPUs (AMD EPYC, Intel Xeon).", "r²SCAN optical spectrum in VASP, 4 runs (100 atoms): 287 to 671 s each on 16 vCPUs (AMD EPYC, Intel Xeon).", "r²SCAN response to a field in VASP, with no result: 55 s on 16 vCPUs (Intel Xeon)."]}